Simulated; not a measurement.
{"formula": "Tl2GaAlS4", "space_group": "I-4", "property": "band gap", "method": {"name": "HSE06, without phonons or spin–orbit coupling, but for the values that name the coupling", "program": "dft", "known_error": "In our tests on 56 compounds of Tl, Pb or Bi, HSE06 without spin–orbit coupling missed the measured gap by 0.5 eV on average, and was usually too wide."}, "notes": ["HSE06's band edges were sought on its k-mesh, at points where the ground state's bands lie at or near their edges, and where its own levels pointed to a narrower gap. So a place that symmetry doesn't fix is usually taken from those bands, and is only rough.", "The change that spin–orbit coupling makes to the gap is from HSE06 made self-consistent with it.", "In our tests on 16 gaps under 4 eV, HSE06 with the coupling was 0.2 eV narrower than measured on average, and it can be 1 eV narrower in an ionic crystal.", "Coordinates of k are in the reciprocal axes of the conventional cell."], "structure": {"cell": {"a": 6.937, "c": 8.154}, "sites": [["Tl", "2a", 0, 0, 0], ["Tl", "2c", 0, 0.5, 0.25], ["Ga", "2b", 0, 0, 0.5], ["Al", "2d", 0, 0.5, 0.75], ["S", "8g", 0.1511, 0.2505, 0.6277]], "relaxed_in": "r²SCAN+rVV10", "starting_structure": "a calculated one from the Alexandria database"}, "values": {"band_gap_eV": 2.84, "gap_type": "indirect", "valence_top_at": "near k = (0, 0, 0.73)", "conduction_bottom_at": "near k = (0.53, 0.01, 0.01)", "least_direct_gap_eV": 3.2, "least_direct_gap_at": "near k = (0.62, 0.01, 0)", "band_gap_with_spin_orbit_eV": 2.44, "least_direct_gap_with_spin_orbit_eV": 2.79}, "ground_state": {"method": "r²SCAN+rVV10", "program": "dft", "energy_above_hull_meV_per_atom": 60, "band_gap_eV": 2.45, "band_gap_with_spin_orbit_eV": 2.03, "magnetic_order": "none"}, "run_times": {"this_property": ["HSE06 single point with band energies, 2 runs (8 atoms, bands at 4 k-points): 10 s (16 k-points) and 25 s (4×4×4 k-mesh) on 16 vCPUs (Intel Xeon).", "HSE06+SOC single point with band energies (8 atoms, 16 k-points, bands at 4 k-points): 79 s on 16 vCPUs (Intel Xeon).", "Together these used 30 vCPU-minutes."]}}